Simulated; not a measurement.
{"formula": "RaSr2Mn2Si4O14", "space_group": "C2", "property": "magnetic ground state among collinear orders", "method": {"name": "r²SCAN+U (U = 1.7 eV on Mn)", "program": "dft", "known_error": "On oxides and halides with a U in our tests, it told rightly whether a magnet has a net moment or is an antiferromagnet in 158 of 184, missed measured ordered moments by 0.3 μB on average, and gave an order to 10 of 11 that really have none."}, "notes": ["The moments are spins alone, and a site's is that within a sphere whose radius is about 0.4 of its atom's shortest bond.", "A label such as Mn1 counts that element's sites, in the structure's order.", "The values with spin–orbit coupling rest on a further run, with no atom moved and the spins started along c. All the others leave it out.", "Nearly all the compounds of Ra from which the hull is built are copies of like elements' compounds, so a missing competing phase is likelier than usual.", "In our tests on oxides, the gap in r²SCAN with a U missed measured ones by 0.5 eV on average, and was about as often too wide as too narrow."], "caution": "Some of these results are doubtful; see the notes after them.", "values": {"magnetic_order": "ferromagnetic", "kind_of_order_is_decided_in_this_method": false, "net_moment_μB_per_formula_unit": 8.0, "magnetisation_T": 0.31, "site_moments_μB": {"Mn1": 3.33, "Mn2": 3.31, "O1": -0.03, "O4": 0.05}, "with_spin_orbit": {"sizes_of_spin_moments_μB": {"Mn": 3.32}, "net_spin_moment_μB_per_formula_unit": 8.0}, "without_it_on_the_same_k_points": {"sizes_of_spin_moments_μB": {"Mn": 3.32}, "net_spin_moment_μB_per_formula_unit": 8.0}, "list_of_orders": [{"order": "spins opposed in none of the Mn1–Mn2 pairs at 2.99 Å, all at 6.84 Å and half at 8.06 Å", "energy_meV_per_magnetic_atom": -0.1}, {"order": "spins opposed in none of the Mn1–Mn2 pairs at 2.99 Å, none at 6.84 Å and all at 8.06 Å", "energy_meV_per_magnetic_atom": 0.0}, {"order": "parallel spins", "energy_meV_per_magnetic_atom": 0}, {"order": "spins opposed in 1/4 of the Mn1–Mn2 pairs at 2.99 Å, 3/4 at 6.84 Å and 1/4 at 8.06 Å", "energy_meV_per_magnetic_atom": 7.1}, {"order": "spins opposed in all of the Mn1–Mn2 pairs at 2.99 Å, none at 6.84 Å and half at 8.06 Å", "energy_meV_per_magnetic_atom": 32}]}, "structure": {"cell": {"a": 14.767, "b": 7.817, "c": 5.181, "beta": 93.19}, "sites": [["Ra", "2a", 0, -0.0007, 0], ["Sr", "4c", 0.2032, 0.3218, 0.9811], ["Mn", "2a", 0, 0.5256, 0], ["Mn", "2b", 0, 0.3348, 0.5], ["Si", "4c", 0.1312, 0.6492, 0.4616], ["Si", "4c", 0.1756, 0.0272, 0.5116], ["O", "4c", 0.0593, 0.35, 0.1927], ["O", "4c", 0.0631, 0.6985, 0.2202], ["O", "4c", 0.0987, 0.1452, 0.6274], ["O", "4c", 0.0986, 0.5116, 0.6685], ["O", "4c", 0.1621, 0.8279, 0.6192], ["O", "4c", 0.1872, 0.0319, 0.2078], ["O", "4c", 0.2268, 0.5836, 0.3306]], "relaxed_in": "r²SCAN+U (U = 1.7 eV on Mn)", "starting_structure": "a guess, made by putting other elements into another crystal's structure, with its cell estimated from like compounds, by learned potentials and a fit to DFT's volumes"}, "ground_state": {"method": "r²SCAN+U", "program": "dft", "energy_above_hull_meV_per_atom": 0}, "notes_on_the_results": {"notes": ["By their coarse meshes of k-points, the list's energies can be several meV off.", "The magnetic order is undecided, since the lowest states are too close to rank with confidence. One of them has opposed spins and no net moment, and the values are for another.", "No state is clearly lower than this one, of those found from ten collinear starts. The list's distances and energies, per Mn, are from rougher runs with fewer k-points, on the structure relaxed from parallel spins. With the full k-points, and relaxed only where that promised a gain, the best other state lies 0.1 meV per Mn lower. That is so slight that parallel spins are shown by convention. The list leaves out further states, from +14.2 up.", "The electrons with a U may settle in several states, and this is the lowest that a search found in this cell."]}}